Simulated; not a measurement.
{"formula": "Na2LiSc3Se6", "space_group": "C2/m", "property": "spin–orbit splittings at the band edges", "method": {"name": "r²SCAN with spin–orbit coupling", "program": "dft", "known_error": "In our tests on 11 semiconductors with no atom heavier than tellurium, r²SCAN's split-off energies were typically 5% under the measured ones (in Carrier and Wei, arXiv:cond-mat/0403409), while its gaps are usually too narrow, and its spin splittings have had only one test against measurement (Sakano et al., arXiv:1205.3005)."}, "notes": ["The bands, and so the gap, were made self-consistent with spin–orbit coupling, with no atom moved.", "The crystal has an inversion, which with time reversal keeps every level twofold, so no band's spins are split.", "Coordinates of k are in the reciprocal axes of the conventional cell.", "The remaining notes are on the crystal's structure and ground state.", "The gap in r²SCAN is typically 20 to 30% too narrow, by our tests."], "caution": "Some of these results are doubtful; see the notes after them.", "values": {"r²SCAN_gap_without_the_coupling_eV": 1.6, "r²SCAN_gap_with_the_coupling_eV": 1.46, "valence_top_at": "Γ", "conduction_bottom_at": "zone-boundary point k = (0, 1, 0)", "valence_spin_splitting_meV": 0, "valence_spin_splitting_coefficient_α_eV_Å": 0, "conduction_spin_splitting_meV": 0, "conduction_spin_splitting_coefficient_α_eV_Å": 0}, "structure": {"cell": {"a": 6.772, "b": 11.729, "c": 7.097, "beta": 108.53}, "sites": [["Na", "4g", 0, 0.3336, 0], ["Li", "2a", 0, 0, 0], ["Sc", "2d", 0, 0.5, 0.5], ["Sc", "4h", 0, 0.167, 0.5], ["Se", "4i", 0.2368, 0, 0.7261], ["Se", "8j", 0.2443, 0.3358, 0.7255]], "relaxed_in": "r²SCAN", "starting_structure": "a calculated one from the Alexandria database"}, "ground_state": {"method": "r²SCAN", "program": "dft", "energy_above_hull_meV_per_atom": 8, "magnetic_order": "none"}, "notes_on_the_results": {"notes": ["Without the coupling, the valence edge at Γ has three levels within 343 meV. With it, the second pair of levels there lies 167 meV lower than the first, and the third 607 meV lower. The closest fit to one threefold level has a split-off energy of 420 meV. That doesn't count as a value, since levels so far apart may be unrelated, and fit by chance.", "Without the coupling, the conduction edge isn't a threefold level that lies clear of the other bands, so it gets no split-off energy."]}, "run_times": {"this_property": ["r²SCAN+SOC single point with band energies (12 atoms, 36 k-points, with a search for the band edges over many further k-points): 23 s on 16 vCPUs (Intel Xeon)."]}}